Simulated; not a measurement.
{"series": "Guests in VC, on the C site", "what_changes": "the guest", "about": "These values are gathered from the members' own records, and the series may have further members that aren't given here. A pair of members is compared in the methods that have both. The methods disagree on it if two put it in opposite orders, each by more than any stated margin, and it's otherwise too close to tell if one is within that margin. Signs are counted likewise. A percentage is null where the mean size is within the margin. Agreement between methods doesn't show that they're right.", "quantities": [{"quantity": "the solution energy from the guest's element, with the replaced atom going to its own pure element, in eV", "methods_and_checks": ["The other methods are single points. These solution energies haven't been checked against measurements."], "members": [{"member": "Be"}, {"member": "Al"}, {"member": "Si"}, {"member": "Mn"}, {"member": "Co"}, {"member": "Ni"}, {"member": "Cu"}, {"member": "Ga"}, {"member": "Ge"}, {"member": "Ru"}, {"member": "Rh"}, {"member": "Ag"}, {"member": "Cd"}, {"member": "In"}, {"member": "Sn"}, {"member": "Sb"}, {"member": "Os"}, {"member": "Ir"}, {"member": "Pt"}, {"member": "Au"}, {"member": "Bi"}]}, {"quantity": "the migration barrier of the guest and a vacancy as a pair, along the easiest direction, in eV", "methods_and_checks": ["The other methods are single points. In compounds, activation energies were on average 51% off the measured ones, and 9 of 10 were too high. That misses our mark for the values."], "members": [{"member": "Be"}, {"member": "Al"}, {"member": "Si"}, {"member": "Mn"}, {"member": "Co"}, {"member": "Ni"}, {"member": "Cu"}, {"member": "Ga"}, {"member": "Ge"}, {"member": "Ru"}, {"member": "Rh"}, {"member": "Ag"}, {"member": "Cd"}, {"member": "In"}, {"member": "Sn"}, {"member": "Sb"}, {"member": "Os"}, {"member": "Ir"}, {"member": "Pt"}, {"member": "Au"}, {"member": "Bi"}]}, {"quantity": "the activation energy at a fixed concentration of vacancies, in eV", "methods_and_checks": ["The other methods are single points. In compounds, activation energies were on average 51% off the measured ones, and 9 of 10 were too high. That misses our mark for the values."], "members": [{"member": "Be"}, {"member": "Al"}, {"member": "Si"}, {"member": "Mn"}, {"member": "Co"}, {"member": "Ni"}, {"member": "Cu"}, {"member": "Ga"}, {"member": "Ge"}, {"member": "Ru"}, {"member": "Rh"}, {"member": "Ag"}, {"member": "Cd"}, {"member": "In"}, {"member": "Sn"}, {"member": "Sb"}, {"member": "Os"}, {"member": "Ir"}, {"member": "Pt"}, {"member": "Au"}, {"member": "Bi"}]}, {"quantity": "the binding energy of the lowest pair of the guest and a vacancy, positive where they attract, in eV", "methods_and_checks": ["The other methods are single points. In compounds, activation energies were on average 51% off the measured ones, and 9 of 10 were too high. That misses our mark for the values."], "members": [{"member": "Be"}, {"member": "Al"}, {"member": "Si"}, {"member": "Mn"}, {"member": "Co"}, {"member": "Ni"}, {"member": "Cu"}, {"member": "Ga"}, {"member": "Ge"}, {"member": "Ru"}, {"member": "Rh"}, {"member": "Ag"}, {"member": "Cd"}, {"member": "In"}, {"member": "Sn"}, {"member": "Sb"}, {"member": "Os"}, {"member": "Ir"}, {"member": "Pt"}, {"member": "Au"}, {"member": "Bi"}]}]}